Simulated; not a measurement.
{"material": "amorphous HfSiO₄", "defect": "interstitial Al", "method": "These results are calculated by density functional theory, in the hybrid HSE06 unless a key names another functional. The film is modelled by 6 periodic cells, with no surface, which were chosen from 8 for a low energy, a wide gap and few dangling bonds. First the learned potential PET-MAD-S 1.6 quenched them from the melt at about 70 K/ps, with springs to keep hot anions from pairing. r²SCAN then aged each by keeping whichever of over 100 local disturbances lowered it, and r²SCAN+rVV10 relaxed it to zero stress. Plain r²SCAN then relaxed its atoms once more. Each site is a random hollow of a cell. The film only relaxes about the defect, and isn't melted or annealed with it, so an impurity that was there during growth may be bonded otherwise. The search can move the defect by a bond or more, and to another place at each charge. Our plane-wave PAW DFT code relaxed each charge at fixed volume and spin, first in r²SCAN (500 eV) from distorted starts and from the neighbouring charges' structures, and then in HSE06 (450 eV) from the best of those, at Γ. Spin–orbit coupling and zero-point motion are left out. Charged cells have Kumagai and Oba's correction, and vertical levels that of Gake et al., both in our own code, with the film's dielectric constants from perturbation theory in r²SCAN, at Γ in one to three of its cells.", "known_error": "In our tests, mostly on vacancies, H and main-group guests in oxides and nitrides, a site's thermodynamic level in HSE06 moved by 0.05 eV in VASP at the same structures (root mean square), by 0.2 in a cell four times as large, and by 0.2 with 60% more starts, which moved a mean of six sites by 0.1. Most hardly moved, and a few by 1 eV or more. Those starts moved HSE06's vertical levels by 0.4 eV, and formation energies in both HSE06 and r²SCAN by 0.2, apart from two sites in Si₃N₄. Where we compared them, HSE06's gaps of such cells lay from about 1.5 eV under measured ones (SiO₂ and AlN) to about 1 over (Nb₂O₅), so whether a level near an edge is in a real film's gap isn't settled.", "check_against_measurements": "In HSE06, eleven vertical levels in amorphous oxides were 0.9 eV from measured absorption, photoemission and detrapping energies (root mean square), which misses our bar of 0.6, though an absorption also has the attraction that these leave out. The error in a change was 1.2 eV, against 2.1 for predicting none. HSE06's thermodynamic levels in two silicate glasses failed against redox potentials in melts: under 80% of pairs were in order, and changes were worse than predicting none. A melt compensates each charge and these cells don't, and the errors follow the defect's charge, by about 1 eV for each unit.", "definitions": "A level is the Fermi level at which two relaxed charges are equal in energy, whatever barrier lies between them. A vertical level keeps the atoms of its first charge, and has no attraction between electron and hole. Each method's edges are its own highest filled and lowest empty levels of the same cell with nothing added. They can be tail states, and they and the film's own traps can lie on the miscoordinated atoms that a fast quench leaves. U is the level at which a charge gains an electron less that at which it loses one. It is given only at sites where every carrier is on or beside the defect, and the spin on the Al changes in both steps with no bond between anions made or broken, so its mean needn't be the difference of the mean levels. A carrier counts as spread if under about half of it lies in a sphere of 15 atoms' volume. So small a cell can't hold a shallow, hydrogen-like state. A state with no unpaired electron is spin-restricted. Each method has its own state of each charge, which is the lowest that it found, except that one with a spread carrier has to be 0.7 eV lower to count, and one with a carrier trapped elsewhere 0.5 eV. Charges that weren't tried can be lower, as the film itself can trap further carriers. A bond is any contact within 0.45 Å of the covalent radii's sum that no third atom bridges at over 80°. Formation energies have the Fermi level at the method's own valence edge, and exchange atoms with fcc Al. They leave out what the glass itself gained, where undoing the defect shows a gain. If the Al held all the change, its formal valence would be the charge. An atom's spin or share is that in its Voronoi cell.", "charges_tried": ["+3", "+2", "+1"], "site": "3 of 6", "place_angstrom": [5.04, 3.56, 1.57], "the_host_cells_atoms_by_number_of_bonds_in_r2scan": {"Hf": {"5": 3, "6": 9, "7": 6}, "O": {"2": 35, "3": 35, "4": 2}, "Si": {"4": 18}}, "structure_before_relaxing_made_from_the_r2scan_host": {"lattice_angstrom": [[11.518, -0.113, 0.34], [-0.113, 11.461, 0.199], [0.34, 0.199, 11.289]], "positions_angstrom": {"Hf1": [7.66, 9.2, 2.18], "Hf2": [6.88, 6.23, 3.73], "Hf3": [9.66, 10.24, 7.6], "Hf4": [7.88, 3.55, 4.8], "Hf5": [10.28, 5.76, 9.98], "Hf6": [1.87, 8.16, 2.47], "Hf7": [10.61, 1.58, 5.61], "Hf8": [9.3, 8.92, 10.45], "Hf9": [7.27, 6.75, 11.38], "Hf10": [7.3, 0.22, 5.04], "Hf11": [2.53, 3.62, 5.85], "Hf12": [1.2, 1.51, 1.29], "Hf13": [2.42, 6.29, 8.42], "Hf14": [11.29, 7.45, 7.28], "Hf15": [5.84, 5.38, 6.86], "Hf16": [1.48, 0.86, 7.5], "Hf17": [9.59, 0.59, 2.69], "Hf18": [4.98, 1.98, 6.75], "O19": [6.54, 9.59, 6.0], "O20": [5.34, 0.03, 6.17], "O21": [5.98, 5.49, 8.83], "O22": [7.21, 1.67, 10.68], "O23": [5.86, 9.75, 2.57], "O24": [10.62, 7.07, 11.47], "O25": [10.53, 7.1, 2.91], "O26": [0.44, 6.56, 8.76], "O27": [6.72, 6.99, 5.91], "O28": [11.37, 9.42, 6.47], "O29": [9.76, 3.47, 5.84], "O30": [6.53, 2.09, 5.36], "O31": [7.47, 4.14, 2.76], "O32": [2.27, 10.68, 8.38], "O33": [4.5, 3.94, 6.6], "O34": [4.78, 9.69, 8.24], "O35": [9.92, 5.5, 7.9], "O36": [4.1, 11.14, 3.84], "O37": [10.92, 6.75, 5.5], "O38": [9.6, 9.0, 1.24], "O39": [0.94, 3.48, 1.36], "O40": [8.79, 10.44, 9.35], "O41": [4.07, 6.64, 6.83], "O42": [8.59, 7.06, 9.86], "O43": [3.47, 5.2, 9.66], "O44": [3.64, 10.18, 10.57], "O45": [4.86, 0.98, 9.79], "O46": [3.94, 9.11, 5.83], "O47": [4.98, 6.28, 3.23], "O48": [0.95, 9.36, 3.75], "O49": [2.9, 8.11, 9.14], "O50": [2.88, 7.24, 4.4], "O51": [5.47, 6.03, 11.29], "O52": [6.28, 4.71, 4.91], "O53": [9.72, 2.86, 8.24], "O54": [4.51, 0.02, 1.01], "O55": [0.67, 8.42, 0.95], "O56": [7.76, 8.18, 4.07], "O57": [0.88, 2.35, 5.79], "O58": [3.36, 9.27, 2.07], "O59": [7.47, 6.99, 1.95], "O60": [11.11, 0.34, 1.5], "O61": [1.78, 7.71, 6.72], "O62": [3.01, 4.6, 4.2], "O63": [3.63, 1.87, 4.95], "O64": [3.06, 2.02, 7.4], "O65": [8.87, 5.54, 4.36], "O66": [5.37, 3.51, 10.48], "O67": [1.83, 4.95, 7.04], "O68": [8.08, 4.77, 0.2], "O69": [8.18, 10.69, 3.71], "O70": [2.5, 6.3, 2.16], "O71": [0.56, 1.94, 8.87], "O72": [9.82, 1.42, 10.4], "O73": [8.67, 0.18, 6.36], "O74": [10.49, 8.63, 8.75], "O75": [10.81, 3.91, 10.33], "O76": [2.63, 1.03, 11.13], "O77": [8.84, 8.62, 6.59], "O78": [10.95, 2.26, 3.45], "O79": [10.83, 11.32, 4.65], "O80": [7.52, 8.84, 11.43], "O81": [8.19, 11.25, 1.25], "O82": [11.07, 0.33, 7.19], "O83": [8.67, 1.66, 4.22], "O84": [1.79, 11.28, 5.4], "O85": [9.98, 4.26, 1.9], "O86": [8.54, 2.22, 1.32], "O87": [6.26, 2.34, 8.23], "O88": [11.47, 4.84, 3.86], "O89": [7.74, 4.32, 6.9], "O90": [2.12, 1.01, 2.9], "Si91": [3.19, 7.68, 5.93], "Si92": [7.57, 8.34, 5.68], "Si93": [10.4, 6.05, 4.17], "Si94": [11.27, 3.71, 2.73], "Si95": [9.3, 4.13, 7.3], "Si96": [10.69, 7.78, 1.45], "Si97": [8.47, 3.89, 1.51], "Si98": [5.95, 2.17, 9.79], "Si99": [3.33, 9.64, 9.08], "Si100": [4.42, 10.41, 2.42], "Si101": [5.05, 9.92, 6.68], "Si102": [5.02, 5.05, 10.07], "Si103": [3.41, 5.94, 3.43], "Si104": [0.46, 10.37, 4.87], "Si105": [4.0, 0.22, 10.91], "Si106": [8.57, 1.3, 11.39], "Si107": [2.99, 0.63, 4.18], "Si108": [10.66, 2.5, 9.55], "Al109": [5.04, 3.56, 1.57]}}, "gap_in_hse06_ev": 6.04, "gap_in_r2scan_ev": 4.88, "levels": [{"charges": "+3/+2", "above_valence_edge_in_hse06_ev": 4.0, "below_conduction_edge_in_hse06_ev": 2.04, "above_valence_edge_in_r2scan_ev": 3.15}, {"charges": "+2/+1", "above_valence_edge_in_hse06_ev": 3.83, "below_conduction_edge_in_hse06_ev": 2.21, "above_valence_edge_in_r2scan_ev": 3.14}, {"charges": "+3/+1", "above_valence_edge_in_hse06_ev": 3.92, "below_conduction_edge_in_hse06_ev": 2.12, "above_valence_edge_in_r2scan_ev": 3.14}], "vertical_levels": [{"from_charge": "+2", "to_charge": "+3", "above_valence_edge_in_hse06_ev": 2.19, "below_conduction_edge_in_hse06_ev": 3.84}, {"from_charge": "+1", "to_charge": "+2", "above_valence_edge_in_hse06_ev": 1.62, "below_conduction_edge_in_hse06_ev": 4.41}], "u_by_charge_in_hse06_ev": {"+2": -0.17}, "states_in_hse06": [{"charge": "+3", "unpaired_electrons": 0, "lowest_of_the_charges_tried_at_fermi_levels": "below 3.92 eV", "formation_energy_in_r2scan_ev": -8.39, "correction_included_in_hse06_ev": 2.03, "bonds_of_the_added_Al": "O at 1.80, O at 1.85, O at 1.86, O at 1.87, O at 1.88 Å", "unpaired_electrons_tried_in_either_method": [0], "starts": {"HSE06": 1, "r²SCAN": 9}, "largest_force_ev_per_angstrom": 0.03, "relaxed_positions_of_atoms_that_moved_over_0.15_angstrom": {"Hf11": [2.38, 3.53, 5.98], "Hf18": [4.95, 1.8, 7.12], "O30": [6.27, 2.16, 5.19], "O33": [4.58, 3.74, 6.48], "O45": [4.85, 1.05, 9.63], "O50": [2.94, 7.08, 4.47], "O52": [6.18, 4.64, 4.81], "O62": [3.48, 4.43, 4.21], "O63": [3.68, 1.96, 4.83], "O76": [2.64, 1.09, 10.97], "O87": [6.35, 2.45, 8.31], "Al109": [4.91, 3.37, 4.7]}}, {"charge": "+2", "unpaired_electrons": 1, "carriers": "on or beside the defect", "formation_energy_in_r2scan_ev": -5.24, "correction_included_in_hse06_ev": 0.95, "bonds_of_the_added_Al": "O at 1.91, O at 1.92, O at 1.95, O at 2.14, O at 2.16 Å", "atoms_with_most_spin": [{"atom": "Al109", "spin": 0.63}], "unpaired_electrons_tried_in_either_method": [1], "starts": {"HSE06": 1, "r²SCAN": 17}, "largest_force_ev_per_angstrom": 0.012, "relaxed_positions_of_atoms_that_moved_over_0.15_angstrom": {"Hf11": [2.43, 3.56, 5.97], "Hf18": [4.99, 1.86, 6.97], "O30": [6.37, 2.13, 5.33], "O33": [4.56, 3.77, 6.38], "O52": [6.19, 4.64, 4.81], "O62": [3.35, 4.47, 4.22], "Al109": [4.89, 3.33, 4.31]}}, {"charge": "+1", "unpaired_electrons": 0, "carriers": "on or beside the defect", "lowest_of_the_charges_tried_at_fermi_levels": "above 3.92 eV", "formation_energy_in_r2scan_ev": -2.11, "correction_included_in_hse06_ev": 0.31, "bonds_of_the_added_Al": "O at 1.96, O at 1.96 Å", "unpaired_electrons_tried_in_either_method": [0, 2], "starts": {"HSE06": 1, "r²SCAN": 29}, "largest_force_ev_per_angstrom": 0.011, "relaxed_positions_of_atoms_that_moved_over_0.15_angstrom": {"Hf18": [5.09, 1.98, 6.87], "O62": [3.23, 4.47, 4.11], "O63": [3.53, 1.95, 4.63], "O64": [3.08, 1.95, 7.22], "O90": [2.01, 0.83, 2.79], "Si107": [2.9, 0.55, 4.08], "Al109": [4.25, 3.07, 3.19]}}]}